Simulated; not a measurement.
{"property": "core-level binding energies and their shifts (XPS)", "surface": "bare amorphous InGaZnO₄", "species": "ZnMe2 (dimethylzinc), after a reaction on the surface. It is split into CH3Zn (bonded to the surface's O) and CH3 (bonded to the surface's In). Within the adsorbate 1 Zn–C bond opened. Within the slab 1 In–O bond opened and 1 Zn–O bond formed.", "structure_from": "r²SCAN+rVV10 in our DFT code relaxed it, after a search with a learned potential. That search was for the whole adsorbate and met this product on the way, so other products may lie lower, and the barrier to it wasn't calculated. In that functional it lies at -2.53 eV from the clean slab and the free adsorbate.", "series": ["Core levels of the products of the adsorption of compounds of Zn on bare amorphous InGaZnO₄, changing the ligands"], "slab": "The slab was cut from a glass that the learned potential PET-MAD-S 1.6 quenched from the melt, and that r²SCAN+rVV10 relaxed to zero stress. Its lower part is held, and carries three split water molecules. That potential placed the water, and annealed the slab, and r²SCAN+rVV10 then chose among several forms. Here its cell has 51 O, 13 Zn, 12 In, 12 Ga, 12 H and 2 C in all, on 1.16 nm², which makes 0.86 of the added species per nm². This is one patch of 1.2 nm² of one glass, whose sites differ from each other and from other patches'.", "definition": "A binding energy is the energy that takes one electron out of that atom's core shell, with the other electrons relaxed and the nuclei held, as in the main line of an X-ray photoelectron spectrum (XPS). It counts from the clean face's vacuum level, with the substrate's own lines held where they are on the clean face, as spectra are aligned in practice. A measured spectrum counts from the sample's Fermi level, and so lies several eV lower, so it's the distances between the lines here, the substrate's included, that compare with one. A shift is this line less the other, so that a positive one is a higher binding energy. Its initial-state part is the change in the depth of the shell's Kohn–Sham level without a hole, and its final-state part is the rest, which is negative where the hole is better screened. Satellites, multiplets and vibrations are left out.", "method": "Plane-wave PAW DFT in VASP 6.6.1, in r²SCAN, HSE06 and PBEsol, all on that one structure, with a cutoff of 450 eV, real-space projectors, Gaussian smearing of 0.05 eV, the Γ point, and the Coulomb kernel cut off across the vacuum. The PAW files are O, Zn, In_d, Ga_d, H and C. Each energy is the difference of two self-consistent total energies, with and without the hole (ΔSCF). The hole is spherical and has no spin, and the rest of the core is frozen. The runs have no spin. The electron leaves the slab. Our own classical correction turns the thin slab, with a hole in every cell, into a thick solid with one hole. It treats the hole as a charge in a layered dielectric (after Komsa and Pasquarello, Phys. Rev. Lett. 110, 095505, 2013), whose permittivity is the slab's own answer to a field in r²SCAN. With a hole the bands' fillings are held, with few or no empty bands, so VASP's warnings of too few bands and of their order are expected. The energy is minimised until a step gains under 3 meV, or for at most 16 steps (twice, if those still gain over 30), in PBEsol from the ground state's orbitals, and then in each other functional from the last one's. That aims at the state which grows out of the ground state, though where the hole pulls an empty level down, electrons can drift into it. Charges are Bader's, from critic2, and count the hole's own. They're only a rough guide to a shift, since a hole makes its atom's basin swell, and the border between two atoms of one element moves easily. So a species' gain of Bader electrons overstates what the hole draws from the slab, most of all where its atom is bonded to the surface. A bond here is a distance within about 0.4 Å of the sum of two covalent radii.", "scale": "The calculation gives only differences, so each functional is made to match one measured line of each element, which no shift depends on: Zn 2p3/2 at 1021.8 eV from the Fermi level in zinc (as given by the X-Ray Data Booklet), with HSE06 made to match r²SCAN on ZnMe2 gas instead; C 1s at 290.84 eV in CH4 gas (as given by Wang and Chong, 2025); In 3d5/2 at 443.9 eV from the Fermi level in indium (as given by the X-Ray Data Booklet), with HSE06 made to match r²SCAN on InMe3 gas instead; O 1s at 539.9 eV in H2O gas (as given by Ozaki et al., 2016); Ga 2p3/2 at 1116.4 eV from the Fermi level in gallium (as given by the X-Ray Data Booklet), with HSE06 made to match r²SCAN on GaMe3 gas instead. ", "known_errors": "Our lab check was on OH, water and small molecules on oxides, half of them on TiO₂. r²SCAN missed 14 measured shifts between two lines of one element in one sample by 0.30 eV on average, or 11% of their mean size (HSE06 by 0.31 eV and PBEsol by 0.29 eV), and by 1.1 at most, and had the right sign in 14 of the 14 of 0.2 eV or more. It missed 4 distances between lines of unlike elements by 0.34 eV on average, or 0.16% (HSE06 by 0.26 eV and PBEsol by 0.53 eV), and by 0.5 at most. That met our own marks. It had no case like this one, with such a species on this sort of substrate, so these values' errors may be larger. The scale of Zn, In and Ga is set in a metallic crystal, and carries over to other materials less well. On such scales r²SCAN's binding energies of gases were off from measurements by -0.1 to +0.1 eV for Sn, -1.2 to -0.3 eV for Ti, -1.1 to -0.3 eV for Cr, +0.3 to +0.4 eV for Fe and +0.2 to +0.9 eV for Co (at most 0.3%), and no other element was tested. A distance between such a line and another element's has that error too, and shifts between like compounds should be surer. On the molecules by which we chose the PAW files, r²SCAN's shifts differed on average from those of all-electron PySCF, whose whole core relaxes, by 0.14 eV for Zn (6%; 3 molecules; 0.29 eV in the final-state part alone), 0.05 eV for C (1%; 10 molecules; 0.03 eV in the final-state part alone), 0.04 eV for In (2%; 3 molecules; 0.08 eV in the final-state part alone), 0.03 eV for O (2%; 8 molecules; 0.05 eV in the final-state part alone) and 0.04 eV for Ga (2%; 4 molecules; 0.29 eV in the final-state part alone). In tests on a few insulators and semiconductors, a line moved by 0.03 eV on average and 0.16 at most with the holes twice as far apart, at the same coverage (21 holes, in PBEsol); by 0.03 eV on average and 0.10 at most with a thicker slab (9 holes, in PBEsol); by 0.01 eV on average and 0.08 at most with a finer k-mesh (15 holes, in PBEsol); by 0.03 eV on average and 0.13 at most with a cutoff of 600 eV and exact projectors (9 holes, in r²SCAN). Between our thin slabs of one compound, the distance of the substrate's own lines from each other varies by up to about 0.4 eV (0.7 in SrTiO₃). No shift of a surface species from a free molecule was checked against measurements, and such a one also has the error of the face's vacuum level. The lines are for this coverage, and include the field of the species in the other cells. In three PBEsol tests outside metals, a quarter of the coverage moved a line by 0.14 to 0.37 eV, or 14 to 27% of the species' change to the vacuum level. A line also depends on its structure: bonds 0.02 Å shorter moved one molecule's Hf 4f by 0.22 eV.", "substrate": {"about": "Its own lines are of a hole on one atom near the clean slab's middle, which is only 5 Å under its outermost atoms, moved by their initial-state shifts to the mean of that element's atoms there.", "binding_energy_eV": {"In 3d5/2": {"r²SCAN": 450.38, "HSE06": 450.5, "PBEsol": 450.19}, "Ga 2p3/2": {"r²SCAN": 1123.01, "HSE06": 1123.15, "PBEsol": 1122.76}, "Zn 2p3/2": {"r²SCAN": 1027.16, "HSE06": 1027.3, "PBEsol": 1027.0}, "O 1s": {"r²SCAN": 536.04, "HSE06": 536.05, "PBEsol": 536.09}}, "standard_deviation_of_those_atoms'_levels_in_r²SCAN_eV": {"In": 0.25, "Ga": 0.2, "Zn": 0.23, "O": 0.27}, "electronic_permittivity_in_the_slab's_middle_in_r²SCAN": 4.2, "change_of_the_vacuum_level_from_the_clean_face's_in_r²SCAN_eV": -0.43}, "lines": [{"line": "Zn 2p3/2", "atom": "Zn1", "which_is": "Zn in CH3Zn, bonded to C, and to 2 O of the surface", "atoms_like_it_with_itself": 1, "bond_lengths_ang": {"C": [1.93], "surface O": [1.95, 2.06]}, "height_over_the_clean_face's_outermost_heavy_atom_ang": -0.4, "binding_energy_eV": {"r²SCAN": 1027.33, "HSE06": 1027.38, "PBEsol": 1027.21}, "shifts": [{"from": "the substrate's own line", "eV": {"r²SCAN": 0.17, "HSE06": 0.08, "PBEsol": 0.21}, "initial-state_part_in_r²SCAN_eV": 0.22, "final-state_part_in_r²SCAN_eV": -0.05}, {"from": "free ZnMe2's Zn bonded to 2 C", "eV": {"r²SCAN": -1.36, "HSE06": -1.31, "PBEsol": -1.45}, "initial-state_part_in_r²SCAN_eV": -0.17, "final-state_part_in_r²SCAN_eV": -1.19}], "in_r²SCAN": {"bader_charge_without_and_with_the_hole_e": [1.01, 1.59], "species'_gain_of_bader_electrons_with_the_hole": 0.21, "correction_for_the_hole's_images_already_included_eV": 2.74}}, {"line": "C 1s", "atom": "C2", "which_is": "C in CH3, bonded to 3 H, and to In of the surface", "atoms_like_it_with_itself": 1, "bond_lengths_ang": {"H": [1.09, 1.09, 1.09], "surface In": [2.14]}, "height_over_the_clean_face's_outermost_heavy_atom_ang": 1.0, "binding_energy_eV": {"r²SCAN": 289.62, "HSE06": 289.69, "PBEsol": 289.68}, "shifts": [{"from": "free ZnMe2's C bonded to 3 H and Zn", "eV": {"r²SCAN": 0.06, "HSE06": 0.14, "PBEsol": -0.01}, "initial-state_part_in_r²SCAN_eV": 1.5, "final-state_part_in_r²SCAN_eV": -1.44}], "in_r²SCAN": {"bader_charge_without_and_with_the_hole_e": [-0.39, -1.22], "species'_gain_of_bader_electrons_with_the_hole": 0.43, "correction_for_the_hole's_images_already_included_eV": 2.94}}, {"line": "C 1s", "atom": "C3", "which_is": "C in CH3Zn, bonded to 3 H and Zn", "atoms_like_it_with_itself": 1, "bond_lengths_ang": {"H": [1.09, 1.09, 1.09], "Zn": [1.93]}, "height_over_the_clean_face's_outermost_heavy_atom_ang": 0.5, "binding_energy_eV": {"r²SCAN": 288.81, "HSE06": 288.8, "PBEsol": 288.89}, "shifts": [{"from": "free ZnMe2's C bonded to 3 H and Zn", "eV": {"r²SCAN": -0.75, "HSE06": -0.76, "PBEsol": -0.8}, "initial-state_part_in_r²SCAN_eV": 0.59, "final-state_part_in_r²SCAN_eV": -1.34}], "in_r²SCAN": {"bader_charge_without_and_with_the_hole_e": [-0.24, -1.18], "species'_gain_of_bader_electrons_with_the_hole": 0.18, "correction_for_the_hole's_images_already_included_eV": 2.88}}, {"line": "In 3d5/2", "atom": "In4", "which_is": "surface In bonded to 3 O, and to C of the species", "atoms_like_it_with_itself": 1, "bond_lengths_ang": {"O": [2.07, 2.08, 2.12], "species C": [2.14]}, "height_over_the_clean_face's_outermost_heavy_atom_ang": -0.5, "binding_energy_eV": {"r²SCAN": 450.24, "HSE06": 450.3, "PBEsol": 450.17}, "shifts": [{"from": "the substrate's own line", "eV": {"r²SCAN": -0.14, "HSE06": -0.21, "PBEsol": -0.02}, "initial-state_part_in_r²SCAN_eV": -0.29, "final-state_part_in_r²SCAN_eV": 0.15}], "in_r²SCAN": {"bader_charge_without_and_with_the_hole_e": [1.63, 2.05], "correction_for_the_hole's_images_already_included_eV": 2.73}}, {"line": "O 1s", "atom": "O5", "which_is": "surface O bonded to Ga and In, and to Zn of the species", "atoms_like_it_with_itself": 2, "bond_lengths_ang": {"Ga": [1.8], "In": [2.12], "species Zn": [1.95]}, "height_over_the_clean_face's_outermost_heavy_atom_ang": -1.1, "binding_energy_eV": {"r²SCAN": 536.01, "HSE06": 535.99, "PBEsol": 536.12}, "shifts": [{"from": "the substrate's own line", "eV": {"r²SCAN": -0.02, "HSE06": -0.05, "PBEsol": 0.03}, "initial-state_part_in_r²SCAN_eV": -0.26, "final-state_part_in_r²SCAN_eV": 0.24}], "in_r²SCAN": {"bader_charge_without_and_with_the_hole_e": [-1.27, -0.78], "correction_for_the_hole's_images_already_included_eV": 2.65}}, {"line": "Zn 2p3/2", "atom": "Zn6", "which_is": "surface Zn bonded to 4 O", "atoms_like_it_with_itself": 1, "bond_lengths_ang": {"O": [1.86, 1.92, 2.09, 2.27]}, "height_over_the_clean_face's_outermost_heavy_atom_ang": -1.7, "binding_energy_eV": {"r²SCAN": 1027.53, "HSE06": 1027.65, "PBEsol": 1027.41}, "shifts": [{"from": "the substrate's own line", "eV": {"r²SCAN": 0.37, "HSE06": 0.35, "PBEsol": 0.42}, "initial-state_part_in_r²SCAN_eV": 0.28, "final-state_part_in_r²SCAN_eV": 0.09}], "in_r²SCAN": {"bader_charge_without_and_with_the_hole_e": [1.29, 1.87], "correction_for_the_hole's_images_already_included_eV": 2.56}}, {"line": "O 1s", "atom": "O7", "which_is": "surface O bonded to Ga, In and Zn", "atoms_like_it_with_itself": 1, "bond_lengths_ang": {"Ga": [1.89], "In": [2.04], "Zn": [2.09]}, "height_over_the_clean_face's_outermost_heavy_atom_ang": -2.5, "binding_energy_eV": {"r²SCAN": 536.01, "HSE06": 536.03, "PBEsol": 536.09}, "shifts": [{"from": "the substrate's own line", "eV": {"r²SCAN": -0.02, "HSE06": -0.02, "PBEsol": 0.01}, "initial-state_part_in_r²SCAN_eV": 0.15, "final-state_part_in_r²SCAN_eV": -0.17}], "in_r²SCAN": {"bader_charge_without_and_with_the_hole_e": [-1.27, -0.8], "correction_for_the_hole's_images_already_included_eV": 2.53}}], "agreement_of_the_functionals": {"shifts_whose_sign_they_agree_on": 3, "shifts_whose_sign_they_disagree_on": 0, "other_shifts_within_0.1_eV_of_zero_in_one_or_more": 5, "their_mean_span": "0.10 eV, or 28% of the shifts' mean size"}, "clean_face's_top_atoms'_binding_energies_in_r²SCAN_eV": ["Zn bonded to 3 O, 3.0 Å deep: 1027.48", "Zn bonded to 3 O, 1.9 Å deep: 1028.13", "O bonded to Ga and In, 0.0 Å deep: 535.19", "In bonded to 4 O, 1.1 Å deep: 450.23", "O bonded to 2 Ga and Zn, 3.1 Å deep: 536.43", "O bonded to Zn and 2 Ga, 0.9 Å deep: 537.14", "O bonded to Ga, Zn and In, 2.0 Å deep: 536.06", "O bonded to Ga, Zn and In, 2.1 Å deep: 536.50", "O bonded to 3 Ga, 2.8 Å deep: 535.98", "O bonded to 3 Ga, 1.5 Å deep: 537.15", "O bonded to 2 Ga, 0.4 Å deep: 535.70"], "structure": {"about": "In Å, with z along the outward normal. The atoms with lines are numbered, and the rest of the species and the slab's nearest atoms follow.", "cell_ang": [[10.829, 0.0, 0.0], [0.318, 10.751, 0.0], [0.0, 0.0, 24.0]], "atoms": ["Zn1 0.00 0.00 0.00", "C2 -0.46 6.33 1.36", "C3 0.71 1.56 0.87", "In4 -0.58 7.87 -0.13", "O5 0.76 -1.67 -0.65", "Zn6 -1.83 2.63 -1.28", "O7 -1.55 0.72 -2.06", "H -1.45 6.17 1.79", "H 0.23 6.62 2.14", "H -0.12 5.40 0.90", "H -0.02 2.35 1.04", "H 1.09 1.23 1.85", "H 1.55 1.99 0.32", "Ga 1.79 -1.79 -2.12", "O -0.28 3.65 -1.31", "Ga -2.80 0.04 -0.82", "O -3.22 1.79 -0.26", "In -0.44 0.43 -3.75", "O -1.78 -1.02 0.17", "O -1.20 7.10 -1.95", "O -2.98 4.42 -2.10", "Zn -1.04 5.23 -2.01", "O 1.42 -0.49 -3.36", "O 1.51 -3.41 -3.03", "O -6.27 2.73 0.06", "O -3.20 0.42 -4.77", "Zn 1.12 3.38 -2.55", "O 3.66 -2.16 -1.98", "O 0.48 2.30 -4.05", "Ga -5.00 1.73 -0.78", "Ga -3.41 4.13 -3.88", "O -4.69 -0.18 -1.09"]}, "run_times": ["the ground state of a slab in VASP, in PBEsol and then r²SCAN and then HSE06, with its answer to a field (102 atoms): 1,830 s on 16 vCPUs (AMD EPYC).", "a core hole of a slab in VASP, in PBEsol and then r²SCAN and then HSE06, 7 runs (102 atoms): 837 to 1,475 s each on 16 vCPUs (AMD EPYC)."]}